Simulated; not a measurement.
{"formula": "Rb3Pb2MnF9", "space_group": "P-3m1", "property": "refractive index and optical absorption", "method": {"name": "r²SCAN+U by independent particles, moved to HSE06's gap, without excitons, local fields, phonons or spin–orbit coupling", "program": "dft", "known_error": "We have no test on magnets, and in our tests on 54 other crystals with direct gaps over 1.2 eV, it missed the refractive index measured below the gap by 3% on average."}, "notes": ["In a magnet one shift for all transitions is crude, and those within an ion's own shell, which colour many such crystals, are missing. If p, d or f levels of Pb form a band edge, spin–orbit coupling mixes them, which can brighten a weak or forbidden transition, though not one that parity forbids.", "Spin–orbit coupling, which is left out, narrows the band gap by an estimated 0.82 eV, and may move the onsets by as much.", "The onsets share the error of HSE06's gap. In our tests on 44 magnetic insulators of 3d metals, HSE06 missed the measured gap, mostly an edge of absorption, by 0.7 eV on average, and was usually too wide.", "Coordinates of k are in the reciprocal axes of the conventional cell.", "The remaining notes are on the crystal's structure and ground state.", "In our tests on five chlorides and bromides, the gap in r²SCAN with a U was up to 1.5 eV too narrow. We have tested no fluoride, whose gap may be several eV too narrow.", "With spin–orbit coupling a gap in r²SCAN+U is usually too narrow, so it needn't be nearer the real one than the gap without.", "r²SCAN+U can choose the wrong magnetic order, or give one to a crystal that really has none."], "caution": "The crystal's structure or ground state is in some doubt; see the notes after the results.", "values": {"refractive_index_at_long_wavelengths": 1.61, "electronic_permittivity": 2.6, "refractive_index_at_589_nm": 1.64, "birefringence_at_long_wavelengths": 0.003, "birefringence_at_589_nm": 0.003, "abbe_number": 30, "onset_of_direct_absorption_at_1_per_μm_eV": 4.53, "onset_above_band_gap_eV": 0.3, "onset_of_direct_absorption_at_10_per_μm_eV": 4.64, "direct_absorption_at_589_nm_per_μm": 0, "efficiency_of_an_ideal_solar_cell_0.5_μm_thick_by_direct_absorption_percent": 0.0}, "structure": {"cell": {"a": 6.502, "c": 7.969}, "sites": [["Rb", "1a", 0, 0, 0], ["Rb", "2d", "1/3", "2/3", 0.3381], ["Pb", "2d", "1/3", "2/3", 0.8162], ["Mn", "1b", 0, 0, 0.5], ["F", "3e", 0.5, 0, 0], ["F", "6i", 0.1528, 0.8472, 0.6525]], "relaxed_in": "r²SCAN+U (U = 1.7 eV on Mn)", "starting_structure": "a calculated one from the Alexandria database"}, "ground_state": {"method": "r²SCAN+U", "program": "dft", "energy_above_hull_meV_per_atom": 46, "magnetic_order": "ferromagnetic", "kind_of_order_is_decided_in_this_method": false}, "notes_on_the_results": {"notes": ["Every transition is moved up by 0.87 eV, which makes the least direct gap 4.53 eV, as in HSE06. The band gap in HSE06 is 4.23 eV, and without phonons nothing is absorbed between the two.", "The transition across r²SCAN+U's least direct gap, at a point near k = (0, 0.44, 0.33), is weak: its Kane energy 2|p|²/m is 0.34 eV, as a mean over polarisations (0.15 across c and 0.73 along c). The first transition at that point whose mean Kane energy is 1 eV or more lies 1.63 eV higher.", "Up to 12 eV, the mean ε₂, smoothed by 0.1 eV, has peaks of 1.4 at 5.1 eV, 2.3 at 6.8 eV and 1.9 at 8.6 eV.", "The remaining notes are on the crystal's structure and ground state.", "The magnetic order is undecided, since the lowest states are too close to rank with confidence.", "The gap depends on the order: in r²SCAN+U and on the same k-points, another state, with opposed spins and no net moment, has a gap that is 0.11 eV wider."]}, "run_times": {"this_property": ["HSE06 single point with band energies (15 atoms, 18 k-points, bands at 5 k-points, spin-polarised): 43 s on 16 vCPUs (Intel Xeon).", "r²SCAN+U single point with independent-particle optics (15 atoms, 144 k-points, 131 bands, k·p interpolation between the k-points, spin-polarised): 44 s on 16 vCPUs (Intel Xeon).", "r²SCAN+U single point with independent-particle optics (15 atoms, 144 k-points, 1 k-point for the optics, 36 empty bands, spin-polarised): 14 s on 16 vCPUs (AMD EPYC).", "Together these used 27 vCPU-minutes."]}}